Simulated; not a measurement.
{"material": "amorphous Sb₄₆As₂₁Se₃₃", "family": "infrared chalcogenide glasses", "design": {"base": "Sb", "second": "As", "second_percent": 21, "third": "Se", "third_percent": 33, "fourth": null, "fourth_percent": 0}, "nominal_atomic_percent": {"As": 21.0, "Sb": 46.0, "Se": 33.0}, "method": "One cell of this glass, which learned potentials quenched from the melt and DFT then relaxed. One cell's values scatter about the glass's. The melts were cooled under a load, which was chosen to bring six trial glasses near their measured densities. So fast a quench leaves more disorder than a real glass has, and the composition may really crystallise or unmix. VASP then calculated the cells in r²SCAN+rVV10 at one k-point, without spin. A cell counts as relaxed if no force is over 0.15 eV/Å. A learned potential proposes how the ions follow a strain or a field, and directions in which it slides are pinned. That can leave one cell's modulus a fifth too high. The moduli are Voigt's averages, an upper bound. Neighbours are counted within 0.4 Å of the sum of their covalent radii but not across four-membered rings, and their means are over the atoms. The mean bond length averages each kind of bond's median. The formation energy is from the elements' crystals and molecules, whose runs had their own cutoff and k-meshes, with no correction. The electrons' responses are plain r²SCAN's. The spectrum is of independent electrons on a finer mesh, with the empty bands raised by HSE06's shift. Tauc's line is fitted where α is 100,000 to 400,000 per cm. The index is at 1550 nm, from that spectrum alone. The index leaves out the defects' absorption, below the Tauc gap or under 0.25 eV in r²SCAN. A nearly gapless cell's index can be a fifth from the others'.", "check_against_measurements": {"summary": "Against measurements on chalcogenide films and glasses, this method's mean error, and its root-mean-square error in a change, were: density 3% low and 4% (32 cases, and 1 with no value); Young's modulus 14% low and 20% (32 cases); index 7% high and 11% (18 cases); dielectric constant κ 4% high and 24% (8 cases, and 2 with no value); Tauc gap 22% low and 29% (27 cases). Over amorphous materials of all sorts, they were 1% high and 2% for 50 bond lengths, and 1% high and 13% for 53 coordination numbers. Between like materials the Tauc gap did no better than predicting no change. There were too few cases to judge dielectric constant κ. No formation energy or thermal conductivity was compared.", "properties": {"density": {"bar": "met", "least_change_taken_as_resolved": "10%"}, "Young's modulus": {"bar": "missed, with an error in a change of 20%, against a bar of 13% and 44% for predicting no change", "least_change_taken_as_resolved": "22%"}, "refractive index": {"bar": "missed, with an error in a change of 11%, against a bar of 3.5% and 22% for predicting no change", "least_change_taken_as_resolved": "13%"}, "mean bond length": {"bar": "missed, with an error in a change of 2.7% among films, against a bar of 2% and 22% for predicting no change", "least_change_taken_as_resolved": "4%"}, "mean coordination number": {"bar": "missed, with an error in a change of 13% (15% among films), against a bar of 10% and 69% for predicting no change", "least_change_taken_as_resolved": "17%"}}, "failed": {"Tauc gap, between like materials": "an error in a change of 29%, against a bar of 9% and 24% for predicting no change"}}, "atoms_in_the_cell": {"As": 21, "Sb": 45, "Se": 32}, "density_g_per_cm3": 5.578, "youngs_modulus_gpa": 27.993, "mean_coordination": 2.796, "mean_bond_length_angstrom": 2.692, "formation_energy_ev_per_atom": -0.025, "refractive_index": 4.89, "tauc_gap_ev": 0.458, "bulk_modulus_gpa": 23.3, "shear_modulus_gpa": 10.769, "hse06_gap_between_levels_at_gamma_ev": 0.629, "failures": ["It gave no response to a field. The electrons didn't reach self-consistency."], "structure_from_the_learned_potential": {"cubic_cell_side_angstrom": 14.009, "positions_angstrom": {"As": [[11.634, 1.16, 10.92], [6.474, 0.926, 8.968], [9.848, 0.407, 0.539], [2.613, 9.704, 2.938], [2.315, 1.802, 13.066], [9.545, 13.811, 10.725], [0.895, 7.609, 13.722], [10.724, 2.793, 0.259], [0.471, 0.652, 3.543], [13.037, 2.001, 0.353], [12.941, 8.164, 2.318], [2.406, 9.432, 5.391], [0.694, 11.108, 2.391], [11.487, 13.154, 1.91], [12.61, 13.998, 12.903], [10.68, 3.208, 11.876], [13.925, 7.293, 7.876], [12.345, 1.354, 2.639], [4.653, 11.731, 7.546], [1.093, 7.336, 5.41], [9.979, 12.657, 12.821]], "Sb": [[3.319, 7.711, 12.61], [0.839, 4.794, 7.827], [11.566, 8.973, 10.785], [10.5, 9.066, 13.492], [4.162, 13.291, 12.375], [1.298, 3.827, 0.394], [0.123, 2.195, 6.027], [4.174, 12.976, 1.331], [0.509, 13.498, 11.07], [0.079, 7.615, 10.866], [12.377, 11.75, 9.751], [13.16, 11.864, 4.528], [7.798, 1.334, 6.384], [13.572, 9.878, 0.262], [7.653, 0.945, 2.055], [10.345, 1.696, 7.879], [8.174, 10.515, 12.38], [2.603, 5.458, 10.083], [7.708, 1.796, 11.17], [6.85, 12.258, 9.035], [11.327, 6.891, 7.141], [2.348, 9.412, 10.479], [12.055, 9.14, 4.753], [4.957, 2.778, 13.562], [4.494, 9.966, 0.05], [1.329, 13.337, 1.015], [7.144, 4.109, 3.029], [11.415, 13.08, 7.221], [1.121, 2.595, 10.846], [4.917, 13.715, 5.747], [9.814, 12.705, 3.983], [3.823, 1.26, 9.311], [8.335, 9.642, 6.113], [10.297, 6.172, 9.746], [1.782, 3.028, 3.1], [1.38, 11.986, 6.437], [13.072, 4.505, 11.733], [8.192, 8.202, 10.346], [4.409, 5.061, 3.117], [12.176, 5.583, 1.762], [6.416, 5.369, 7.885], [8.356, 6.748, 3.133], [6.984, 6.58, 13.936], [4.85, 8.245, 5.626], [1.445, 7.326, 2.529]], "Se": [[3.004, 12.965, 4.25], [3.418, 1.605, 6.781], [7.521, 3.916, 0.279], [6.788, 9.075, 8.407], [5.138, 10.927, 11.72], [1.565, 11.684, 12.772], [8.539, 12.446, 7.03], [7.554, 12.448, 2.661], [0.082, 10.44, 8.315], [10.537, 5.411, 3.704], [9.564, 6.604, 13.455], [11.644, 2.97, 6.011], [10.783, 9.411, 7.487], [4.413, 1.637, 1.873], [13.944, 0.179, 7.639], [12.502, 4.187, 9.23], [5.988, 10.43, 4.871], [9.886, 9.829, 3.517], [6.4, 3.678, 5.891], [5.056, 7.597, 3.063], [6.573, 0.279, 13.022], [8.529, 4.284, 8.924], [4.787, 4.058, 9.633], [7.996, 6.983, 5.677], [13.694, 4.577, 3.723], [6.218, 6.873, 11.437], [3.894, 5.137, 0.517], [7.071, 9.528, 0.536], [2.705, 5.678, 5.92], [3.354, 7.734, 8.772], [9.322, 1.475, 4.025], [3.163, 12.683, 9.184]]}}, "structure_relaxed_by_dft": {"cubic_cell_side_angstrom": 14.181, "positions_angstrom": {"As": [[11.679, 1.125, 11.125], [6.568, 0.921, 9.109], [9.823, 0.529, 0.522], [2.403, 9.716, 3.015], [2.277, 1.705, 13.312], [9.53, 13.999, 10.948], [1.318, 7.728, 13.954], [10.907, 2.82, 0.309], [0.471, 0.553, 3.598], [13.158, 1.903, 0.384], [12.977, 7.962, 2.446], [2.486, 9.552, 5.502], [0.341, 11.039, 2.699], [11.44, 13.363, 1.846], [12.597, 14.094, 13.129], [10.844, 3.217, 12.068], [14.153, 7.146, 7.677], [12.476, 1.282, 2.686], [4.787, 11.916, 7.571], [1.308, 7.351, 5.534], [9.912, 12.78, 13.006]], "Sb": [[3.728, 7.905, 12.781], [1.047, 4.726, 7.997], [12.107, 8.819, 10.964], [10.68, 9.236, 13.474], [3.801, 13.254, 12.758], [1.34, 3.778, 0.539], [14.134, 2.376, 6.297], [3.941, 13.036, 1.739], [0.367, 13.381, 11.431], [0.45, 7.508, 11.373], [12.403, 11.675, 10.248], [12.574, 12.824, 5.42], [7.795, 1.545, 6.355], [13.747, 9.704, 0.501], [7.691, 0.98, 2.156], [10.235, 2.005, 8.034], [8.3, 10.678, 12.294], [2.894, 5.529, 10.3], [7.673, 1.761, 11.424], [6.962, 12.425, 9.101], [11.539, 6.748, 6.931], [2.592, 9.415, 10.578], [12.392, 9.959, 5.094], [4.806, 2.549, 13.877], [4.83, 10.228, 14.144], [1.058, 13.241, 1.342], [7.367, 4.322, 2.499], [11.068, 13.331, 7.816], [1.348, 2.839, 11.083], [4.955, 13.881, 5.738], [9.816, 12.721, 3.907], [3.912, 1.218, 9.402], [8.438, 9.666, 5.876], [10.528, 6.251, 9.637], [1.796, 2.887, 3.22], [0.871, 12.845, 7.061], [13.292, 4.511, 11.99], [8.697, 8.543, 9.94], [4.585, 5.112, 2.989], [12.419, 5.414, 1.717], [6.465, 5.44, 7.864], [8.621, 6.929, 2.867], [7.208, 6.832, 13.665], [4.893, 8.271, 5.5], [1.321, 7.211, 2.75]], "Se": [[3.033, 12.87, 4.41], [3.441, 1.565, 6.867], [7.67, 4.193, 14.09], [7.013, 9.198, 8.097], [5.281, 11.264, 11.779], [1.574, 11.6, 12.925], [8.606, 12.611, 7.002], [7.539, 12.619, 2.52], [0.076, 10.846, 8.572], [10.629, 5.395, 3.548], [9.824, 6.747, 13.448], [11.647, 3.167, 6.192], [11.086, 9.314, 7.358], [4.341, 1.519, 2.138], [13.904, 0.699, 8.333], [12.851, 4.3, 9.456], [6.085, 10.485, 4.842], [10.463, 10.078, 3.343], [6.453, 3.802, 5.828], [5.091, 7.675, 2.915], [6.411, 0.321, 13.226], [8.66, 4.421, 8.89], [4.988, 4.083, 9.627], [8.169, 7.058, 5.421], [13.871, 4.517, 3.794], [6.657, 7.344, 11.157], [3.783, 5.134, 0.514], [7.391, 9.745, 0.391], [2.832, 5.58, 5.99], [3.475, 7.763, 8.763], [9.388, 1.486, 4.136], [3.278, 12.826, 9.232]]}}, "run_times": ["melt and quench on a learned NEP in LAMMPS, and an anneal on PET-MAD-S 1.6, 6 runs (98 to 102 atoms): 1,358 to 1,856 s each on 4 vCPUs (AMD EPYC).", "r²SCAN+rVV10 relaxation in VASP, 6 runs (98 to 102 atoms): 456 to 1,212 s each on 16 vCPUs (AMD EPYC).", "r²SCAN response to a field in VASP, 2 runs (98 to 102 atoms): 1,421 to 4,073 s each on 16 vCPUs (Intel Xeon).", "r²SCAN+rVV10 force constants in VASP (98 atoms): 621 s on 16 vCPUs (AMD EPYC).", "r²SCAN+rVV10 elastic constants in VASP, 6 runs (98 to 102 atoms): 713 to 1,112 s each on 16 vCPUs (AMD EPYC, Intel Xeon).", "HSE06 levels in VASP, 4 runs (98 to 102 atoms): 173 to 434 s each on 16 vCPUs (AMD EPYC, Intel Xeon).", "r²SCAN optical spectrum in VASP, 4 runs (98 to 102 atoms): 353 to 496 s each on 16 vCPUs (AMD EPYC, Intel Xeon).", "r²SCAN response to a field in VASP, with no result, 2 runs: 5,598 to 15,073 s each on 16 vCPUs (AMD EPYC)."]}